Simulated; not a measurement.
{"formula": "Cu2InAlS4", "space_group": "I-4", "property": "refractive index and optical absorption", "method": {"name": "r²SCAN by independent particles, moved to HSE06's gap, without excitons, local fields, phonons or spin–orbit coupling", "program": "dft", "known_error": "In our tests on 54 crystals with direct gaps over 1.2 eV, it missed the refractive index measured below the gap by 3% on average, while Abbe numbers were about a quarter too high, and absorption near the edge was often only half the measured."}, "notes": ["The onsets share the error of HSE06's gap. In our tests on 80 compounds of Cu or Ag, HSE06 missed the measured gap by 0.35 eV on average, and was usually too narrow.", "The remaining notes are on the crystal's structure and ground state.", "r²SCAN puts Cu's and Ag's filled d levels too high, so such a compound's gap is typically 0.6 to 1.1 eV too narrow, and can close."], "caution": "Some of these results are doubtful; see the notes after them.", "values": {"refractive_index_at_long_wavelengths": 2.5, "electronic_permittivity": 6.23, "refractive_index_at_589_nm": 2.8, "refractive_index_at_589_nm_by_polarisation": {"across c": 2.8, "along c": 2.79}, "birefringence_at_long_wavelengths": 0.014, "birefringence_at_589_nm": 0.011, "abbe_number": null, "onset_of_direct_absorption_at_1_per_μm_eV": 2.12, "onset_above_band_gap_eV": 0.05, "onset_of_direct_absorption_at_10_per_μm_eV": 3.13, "direct_absorption_at_589_nm_per_μm": 0.72, "efficiency_of_an_ideal_solar_cell_0.5_μm_thick_by_direct_absorption_percent": 19.6}, "structure": {"cell": {"a": 5.406, "c": 10.805}, "sites": [["Cu", "2a", 0, 0, 0], ["Cu", "2c", 0, 0.5, 0.25], ["In", "2b", 0, 0, 0.5], ["Al", "2d", 0, 0.5, 0.75], ["S", "8g", 0.2319, 0.2399, 0.8674]], "relaxed_in": "r²SCAN", "starting_structure": "a calculated one from the Materials Project"}, "ground_state": {"method": "r²SCAN", "program": "dft", "energy_above_hull_meV_per_atom": 5, "magnetic_order": "none"}, "notes_on_the_results": {"notes": ["Every transition is moved up by 0.90 eV, which makes the least direct gap 2.07 eV, as in HSE06. That is also its band gap.", "The transition across r²SCAN's least direct gap, at Γ, is allowed: its Kane energy 2|p|²/m is 1.06 eV, as a mean over polarisations (0.00 across c and 3.2 along c). Another strong transition lies only 0.04 eV higher, and isn't counted.", "The polarisations' onsets lie close together: their spread, from where one reaches 1 per μm to where all do, is 0.04 eV.", "Up to 9 eV, the mean ε₂, smoothed, has peaks of 4.1 at 3.4 eV, 9.5 at 6.6 eV and 9.5 at 8.2 eV.", "Light of 589 nm lies above the direct gap, so the index there is the real part of a complex one, which we haven't tested and which can change fast with the wavelength. The mean index rises by 0.1209 from 656 to 486 nm, for an Abbe number of 14.9, which doesn't count, since the crystal absorbs at or near those wavelengths.", "Sunlight (AM1.5G) offers 13.1 mA/cm² above the band gap of 2.07 eV, of which a film 500 nm thick on a mirror, with no reflection at its front, absorbs 12.1. With only the radiative loss of a perfect absorber with that gap, a film's efficiency would be 19.6%."]}, "run_times": {"this_property": ["HSE06 single point (8 atoms, 5×5×5 k-mesh): 12 s on 16 vCPUs (AMD EPYC).", "r²SCAN single point with independent-particle optics, 2 runs (8 atoms, 5×5×5 k-mesh): 13 s (1 k-point for the optics, 12 empty bands) and 74 s (32 empty bands) on 4 vCPUs (AMD EPYC).", "Together these used 9.0 vCPU-minutes."]}}